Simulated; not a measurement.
{"formula": "TiPdIn", "space_group": "P6_3/mmc", "property": "altermagnetism and spin splitting", "method": {"name": "r²SCAN", "program": "dft", "known_error": "Its classing of a given order agreed with a second analysis for all 137 antiferromagnets in our tests, so it is as sure as the calculated order and structure."}, "notes": ["In the calculated order, spins are opposed in half of the Ti–Ti pairs at 2.82 Å. The real crystal's pattern can be another."], "caution": "The crystal's structure or ground state is in some doubt; see the notes after the results.", "structure": {"cell": {"a": 4.621, "c": 5.642}, "sites": [["Ti", "2a", 0, 0, 0], ["Pd", "2c", "1/3", "2/3", 0.25], ["In", "2d", "1/3", "2/3", 0.75]], "relaxed_in": "r²SCAN", "starting_structure": "a calculated one from the Alexandria database"}, "values": {"is_altermagnet": false, "largest_spin_moment_within_a_sphere_μB": 0.58}, "ground_state": {"method": "r²SCAN", "program": "dft", "energy_above_hull_meV_per_atom": 10, "magnetic_order": "antiferromagnetic"}, "notes_on_the_results": {"notes": ["It isn't an altermagnet, since a translation takes one spin's atoms to the other's, which makes the two spins' bands the same at every k-point. None of the orders that were searched is one.", "The remaining notes are on the crystal's structure and ground state.", "Only some starts reach its moments, and DFT often gives such a metal moments that the real one lacks, so this one's may not be real.", "In its magnetic order, a distortion shifts atoms by up to 0.03 Å, which is averaged out in the structure that is given."]}}